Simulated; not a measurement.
{"step": "O–H → H on another O, sought towards the channel's middle, in a cell of charge +1", "site": "one of the stack's own O atoms", "place": "0.9 Å into the amorphous HfO₂ from interface 2, amorphous InGa₃Zn₂O₈ over amorphous HfO₂", "stack": "amorphous HfO₂ on amorphous InGa₃Zn₂O₈", "series": ["a proton's hop in amorphous HfO₂, towards the channel's middle, in a stack of amorphous HfO₂ on amorphous InGa₃Zn₂O₈, by its depth at interface 2, amorphous InGa₃Zn₂O₈ over amorphous HfO₂"], "model": "The clean cell has 260 atoms and is 11.0 × 11.0 Å in the plane. It repeats 14 Å of amorphous InGa₃Zn₂O₈ and 12 Å of amorphous HfO₂, with no vacuum. The periodic stack has 14 Å of amorphous InGa₃Zn₂O₈ and 12 Å of amorphous HfO₂, with two abrupt interfaces and no hydrogen. Both glasses were melted and quenched together, with walls to keep their cations from mixing, on the learned potential NEP89, and then annealed on the learned potential PET-MAD, while a restraint kept the layers from polarising along the normal. This one was chosen from 8 that r²SCAN relaxed, by their energies, gaps, built-in fields and odd coordinations. It was quenched as InGaZnO₄, and Ga then replaced half of the In, evenly in depth and on the sites with fewer neighbours. r²SCAN aged it by keeping whichever of 601 local disturbances lowered it, and relaxed its atoms and its period at a fixed area. The glass rearranged on that replacement, with atoms moving by up to 2.3 Å, so a site may have other neighbours than in the InGaZnO₄ stack. It is one model of many possible local structures.", "method": "Plane-wave PAW DFT in our DFT code, with waves that fade out about a cutoff of 510 eV and end at 561, the one k-point (¼, ¼, ¼) and 0.01 eV of Gaussian smearing. A model of springs sketched routes for this step, with its possible partners and the sides from which they meet. A learned potential followed those, and proposed 2 routes. The meta-GGA r²SCAN took a single point at each one's top, and relaxed the ends of each, with all atoms free in a fixed lattice. It ran a climbing-image nudged elastic band of five inner images on 2 of them, and the one with about the lowest top is given, with a preference for the named bonds and for low ends. The screened hybrid HSE06 then relaxed that route's ends and band again. The values in the double range-separated hybrid HISS are single points on HSE06's structures. A charge's periodic images are removed by this study's own solution of Komsa and Pasquarello's model for layered dielectrics. A band edge is the bulk's in the same functional, lined up by the potential in its layer. Every functional's start, top and end were solved with a search for lower electronic states. This is one step at one site of one model, and another mechanism can be lower. The energies have no vibrations, tunnelling or temperature.", "known_errors": "Against 10 measured activation energies of H₂'s reaction with dangling bonds and of the H's loss, with zero-point terms, HSE06 was 0.35 eV off on average (16% of their size). That missed our marks, but beat predicting no change between like cases. The others' mean misses were: HISS 0.36 eV (17%), r²SCAN 0.39 eV (18%). At the Si and Ge of a channel, its barriers counted from H₂ in the gas were on average 0.33 eV too low (21%), and its energies to free an H atom 0.48 eV too high (18%). Some of the measured barriers count from H₂ dissolved in the oxide, which could move that first error by 0.1 eV (6%) either way. Those are all in Si, SiGe, SiC or SiO₂, and no other material's, passivant's or step's energy was checked. In 162 cases drawn at random, a wider search from another seed found a top over 0.1 eV lower in r²SCAN for 11, by up to 1.05 eV (65% of its barrier). In 124 cases, VASP's r²SCAN barrier on the same structures differed by 0.01 eV on average (0.9%).", "notes": ["In r²SCAN another route's start, with the reactants placed otherwise, lies 0.19 eV under this one's, so the barrier from there is that much higher."], "conventions": "The reaction energy is the end's less the start's. Each is this route's own local minimum, with the reactants or the products side by side, and their lowest form can lie well under it. Atoms keep their numbers in the clean stack, but for added ones and the site's own H, which follow those, and z runs across the layers. Each near atom is given in one periodic image, so a bond may cross the cell's edge. An IAO charge is an atom's charge in our DFT code's intrinsic atomic orbitals. This thin cell's gap is wider than the bulk's, so it can hold a carrier on atoms that it would leave in a thick layer.", "bonds_in_HSE06": {"broken": ["O67–Hf145", "O204–H261"], "formed": ["O102–H261"]}, "barrier_eV": {"HSE06": 0.52, "HISS": 0.62, "r²SCAN": 0.49}, "reverse_barrier_eV": {"HSE06": 0.73, "HISS": 0.79, "r²SCAN": 0.67}, "reaction_energy_eV": {"HSE06": -0.2, "HISS": -0.17, "r²SCAN": -0.18}, "agreement_of_the_functionals": {"spread_of_the_barrier": "0.13 eV, or 25% of HSE06's barrier", "all_give_the_reaction_energy_one_sign": true}, "paths": {"HSE06": {"distance_along_it_angstrom": [0.0, 0.53, 1.08, 1.53, 2.09, 2.6, 3.09], "uncorrected_energy_eV": [0.0, 0.07, 0.51, 0.17, -0.07, -0.19, -0.21], "lengths_angstrom": {"O67–Hf145": [2.39, 2.34, 2.32, 2.37, 2.47, 2.64, 2.98], "O102–H261": [2.24, 1.87, 1.22, 1.0, 0.97, 0.98, 0.98], "O204–H261": [0.97, 0.98, 1.28, 1.82, 2.28, 2.67, 2.82]}}, "r²SCAN": {"distance_along_it_angstrom": [0.0, 0.5, 1.03, 1.52, 2.01, 2.41, 2.92], "uncorrected_energy_eV": [0.0, 0.07, 0.48, 0.14, -0.08, -0.16, -0.19], "lengths_angstrom": {"O67–Hf145": [2.39, 2.34, 2.32, 2.38, 2.46, 2.59, 2.94], "O102–H261": [2.22, 1.86, 1.23, 1.0, 0.98, 0.98, 0.98], "O204–H261": [0.97, 0.99, 1.29, 1.86, 2.28, 2.6, 2.78]}}}, "hydrogen's_vibrations_in_r²SCAN": {"moving_atoms_with_all_others_held": ["H261"], "harmonic_modes_per_cm": {"start": [699, 948, 3471], "top": ["1137i", 1292, 1587], "end": [842, 1039, 3333]}, "zero_point_energy_to_add_eV": {"barrier": {"H": -0.139, "D": -0.098}, "reverse_barrier": {"H": -0.145, "D": -0.102}, "reaction_energy": {"H": 0.006, "D": 0.004}}}, "rates": {"about": "Estimates as (kT/h) exp(−barrier/kT), with any zero-point term above, and with no entropy or tunnelling. They are for atoms that already lie as at that end, so the supply of a reactant isn't in them. A barrier under 0.15 eV has none, nor has a path with no top between its ends, or an end that is held or that lies over a dip. The isotope ratio is from the harmonic partition functions of the modes above. An error of 0.1 eV is a factor of 18 at 125 °C, and of 6 at 400 °C.", "forward at 125 °C": {"log10_per_second": {"HSE06": 8.1, "HISS": 6.8, "r²SCAN": 8.5}, "spread_in_decades": 1.7, "rate_over_that_with_D_for_every_moving_H": 3.7}, "forward at 400 °C": {"log10_per_second": {"HSE06": 10.3, "HISS": 9.5, "r²SCAN": 10.5}, "spread_in_decades": 1.0, "rate_over_that_with_D_for_every_moving_H": 2.4}, "reverse at 125 °C": {"log10_per_second": {"HSE06": 5.5, "HISS": 4.8, "r²SCAN": 6.3}, "spread_in_decades": 1.5, "rate_over_that_with_D_for_every_moving_H": 3.7}, "reverse at 400 °C": {"log10_per_second": {"HSE06": 8.8, "HISS": 8.3, "r²SCAN": 9.2}, "spread_in_decades": 0.9, "rate_over_that_with_D_for_every_moving_H": 2.3}}, "electrons_in_HSE06": {"gap of amorphous InGa₃Zn₂O₈, eV": 2.86, "start": {"iao_charges": {"H261": 0.37, "O102": -0.97, "O204": -0.85}}, "top": {"iao_charges": {"H261": 0.34, "O102": -0.88, "O204": -0.94}}, "end": {"iao_charges": {"H261": 0.36, "O102": -0.81, "O204": -0.95}}}, "ends_in_HSE06": {"start": [{"atom": "H261", "bonds_angstrom": {"O204": 0.968}}, {"atom": "O102", "bonds_angstrom": {"Ga13": 1.89, "Zn52": 1.932, "In39": 2.117}, "bond_angles_degrees": [114.4, 114.7, 130.8]}, {"atom": "O204", "bonds_angstrom": {"H261": 0.968, "Zn53": 2.083, "Hf162": 2.241, "Hf145": 2.279}, "bond_angles_degrees": [90.3, 103.6, 105.0, 105.7, 122.7, 131.6]}], "end": [{"atom": "H261", "bonds_angstrom": {"O102": 0.977}}, {"atom": "O102", "bonds_angstrom": {"H261": 0.977, "Ga13": 2.032, "Zn52": 2.147, "In39": 2.233}, "bond_angles_degrees": [80.9, 95.1, 100.9, 112.6, 119.0, 127.7]}, {"atom": "O204", "bonds_angstrom": {"Zn53": 1.914, "Hf145": 2.06, "Hf162": 2.084}, "bond_angles_degrees": [109.1, 116.6, 128.0]}]}, "near_atoms_in_HSE06_angstrom": {"start": {"H261": [-0.18, -0.07, -0.54], "O102": [0.59, -0.14, 1.56], "O204": [-0.3, 0.13, -1.48], "In39": [1.63, -1.5, 0.31], "Zn53": [-1.13, 1.98, -0.98], "Ga13": [0.68, 1.74, 1.69], "O110": [-1.04, 2.04, 0.91], "O96": [-2.03, -1.22, 1.27], "O225": [2.41, -0.34, -1.24], "O125": [-0.02, -2.49, -0.88], "Zn52": [-0.68, -0.97, 2.76], "O107": [2.04, 2.01, 0.1], "Zn49": [-2.51, 0.74, 1.24], "Hf162": [-1.21, -1.71, -2.37], "Hf145": [1.42, 0.62, -2.88], "O99": [-2.86, -0.88, -1.42], "Zn50": [-0.95, -2.99, 0.85], "O67": [0.31, 2.6, -2.14], "O70": [1.1, -3.02, 1.66], "O219": [0.34, -0.91, -3.69], "O181": [3.36, -0.86, 1.61], "O222": [2.38, 1.9, 2.69], "Ga36": [2.99, 0.22, 3.1]}, "top, those over 0.1 Å from the start": {"H261": [0.0, 0.0, 0.0], "O102": [0.4, -0.07, 1.15], "O204": [-0.18, 0.04, -1.27], "In39": [1.63, -1.59, 0.21], "Zn53": [-1.1, 1.77, -0.99], "Ga13": [0.67, 1.84, 1.61], "O125": [-0.03, -2.65, -0.9], "Zn52": [-0.76, -0.86, 2.6], "Zn49": [-2.58, 0.79, 1.18], "Hf162": [-1.19, -1.64, -2.3]}, "end, those over 0.1 Å from the start": {"H261": [-0.36, -0.19, 0.98], "O102": [0.46, -0.13, 1.52], "O204": [-0.19, 0.16, -1.81], "Zn53": [-0.99, 1.72, -1.04], "Ga13": [0.66, 1.88, 1.69], "O96": [-1.94, -1.14, 1.29], "Zn52": [-0.79, -1.17, 2.92], "Hf162": [-1.11, -1.61, -2.39], "Hf145": [1.47, 0.47, -2.99], "O99": [-2.79, -0.81, -1.38], "O67": [0.17, 2.98, -2.03], "O219": [0.48, -1.05, -3.89]}}, "other_routes_in_r²SCAN": ["Its top lies 0.01 eV under the given one's."], "run_times": ["r²SCAN relaxation in our DFT code (260 atoms): 227 s on 16 vCPUs (AMD EPYC).", "r²SCAN single point with a search for lower states in our DFT code, 4 runs (260 to 261 atoms): 201 to 296 s each on 32 vCPUs (AMD EPYC).", "sketches of the reaction's routes from a model of springs: 7 s on 2 vCPUs (AMD EPYC).", "searches for saddles and their ends with a learned potential, and not DFT (261 atoms): 13 s on one shared H100.", "r²SCAN single point in our DFT code, 2 runs (261 atoms): 60 to 109 s each on 16 vCPUs (AMD EPYC).", "r²SCAN relaxation of a reaction's end in our DFT code, 4 runs (261 atoms): 159 to 394 s each on 16 vCPUs (AMD EPYC, Intel Xeon).", "r²SCAN elastic band in our DFT code, 2 runs (261 atoms): 675 to 1,210 s each on 32 vCPUs (AMD EPYC, Intel Xeon).", "HSE06 relaxation in our DFT code (260 atoms): 405 s on 32 vCPUs (AMD EPYC).", "HSE06 single point with a search for lower states in our DFT code (260 atoms): 1,134 s on 32 vCPUs (AMD EPYC).", "HSE06 relaxation of a reaction's end in our DFT code (261 atoms): 25 s on one H200.", "HSE06 relaxation of a reaction's end in our DFT code (261 atoms): 22 s on one H100.", "HSE06 elastic band in our DFT code (261 atoms): 115 s on one H200.", "HSE06 single point with a search for lower states in our DFT code, 3 runs (261 atoms): 61 to 64 s each on one H200.", "HISS single point with a search for lower states in our DFT code, 3 runs (261 atoms): 78 to 88 s each on one H200.", "HISS single point with a search for lower states in our DFT code (260 atoms): 1,857 s on 32 vCPUs (Intel Xeon).", "r²SCAN displacements of hydrogen in our DFT code, 3 runs (261 atoms): 251 to 411 s each on 16 vCPUs (AMD EPYC, Intel Xeon)."]}